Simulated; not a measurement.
{"formula": "U(PO4)Cl", "space_group": "Cmcm", "property": "phonon spectrum", "method": {"name": "harmonic phonons by finite displacements in r²SCAN+U", "program": "The DFT code for the forces and phonopy 4.13 for the interpolation, with our own scripts for the force constants and sums", "known_error": "In our tests of r²SCAN on magnetic insulators, mostly with a U, the highest optical frequency at Γ, without any longitudinal shift, was typically 1% from the measured one and at worst 35% (17 crystals), and the entropy, which lacks the spins' part, up to 22% too low (4)."}, "notes": ["The force constants are from frozen waves at 6 distinct wavevectors, on a superlattice that is at least 10 Å across.", "Its magnetic state has less symmetry than its space group, as has any distortion that comes with it, which can split modes, and where it makes two kinds of one named point, the softer is listed.", "The LO–TO splitting is from Born charges and ε∞ found by perturbation theory with PBEsol+U, on the crystal as relaxed in PBEsol+U, with a U of 4 eV on uranium, so the longitudinal modes and the highest frequency are less sure than the rest.", "The optical frequencies at Γ are without the shift of the longitudinal modes.", "The sums over the modes are given whether or not the crystal survives to each temperature, and leave out anharmonicity, thermal expansion and the spins' part.", "An instability between the calculated wavevectors could be missed, as could a weak one to a uniform strain.", "The Debye temperature is that of a Debye spectrum with the same mean frequency, and can lie far from the usual one, which rests on the sound waves.", "The dispersion's lines are in the reciprocal axes of the conventional cell, and run from Γ up to the wave that doubles the primitive cell. A point with * is interpolated, which is least sure for the lowest branches, and can make a real mode imaginary. At ζ = 0 the longitudinal modes have their shift for that direction. The moments make some equivalent directions unlike. Each line is only one of those, and its indices don't say which.", "Wavevectors q are in the reciprocal axes of the conventional cell. After ≡ comes the shortest equivalent one.", "The vibrations are calculated without spin–orbit coupling, which can shift them with such heavy atoms.", "The remaining notes are on the crystal's structure and ground state.", "The ground state's moments on uranium are the spins alone, without the orbital moments that spin–orbit coupling brings. The real moments on uranium, and their order, may be quite different, or they may vanish.", "An order of f orbitals can distort a crystal far more here than it really does.", "In our tests on UO₂, CeO₂ and CeF₃, the gap in r²SCAN+U was about 1 to 3 eV too narrow (against the measured gaps in Chen and Kaltsoyannis, J. Phys. Chem. C 126, 11426, 2022; Lukens et al., Chemical Science, 2023; and Itoh et al., Journal of Luminescence, 2009).", "With spin–orbit coupling a gap in r²SCAN+U is usually too narrow, so it needn't be nearer the real one than the gap without.", "r²SCAN+U can choose the wrong magnetic order, or give one to a crystal that really has none."], "caution": "Some of these results are doubtful; see the notes after them.", "structure": {"cell": {"a": 5.257, "b": 11.809, "c": 7.02}, "sites": [["U", "4c", 0, 0.0933, 0.25], ["P", "4c", 0, 0.8127, 0.25], ["O", "8f", 0, 0.1046, 0.5775], ["O", "8g", 0.2381, 0.7402, 0.25], ["Cl", "4c", 0, 0.5059, 0.25]], "relaxed_in": "r²SCAN+U (U = 1 eV on uranium)", "starting_structure": "a calculated one from the Open Quantum Materials Database"}, "values": {"has_imaginary_modes": false, "highest_frequency_cm-1": 1211, "optical_frequencies_at_gamma_cm-1": [43, 44, 88, 108, 123, 126, 131, 140, 158, 161, 168, 171, 177, 195, 196, 221, 225, 245, 249, 254, 266, 353, 376, 422, 446, 510, 553, 563, 571, 600, 612, 902, 948, 985, 990, 1010, 1015, 1049, 1092], "highest_longitudinal_frequency_at_gamma_cm-1": 1204, "frequencies_at_zone_boundary_cm-1": {"q = (1, 0, 0) ≡ (0, 1, 0)": [24, 47, 67, 77, 82, 102, 102, 112, 122, 128, 135, 141, 155, 166, 169, 184, 193, 198, 240, 247, 255, 262, 270, 303, 352, 378, 434, 438, 521, 544, 562, 570, 597, 624, 906, 944, 966, 998, 1010, 1015, 1062, 1211], "q = (0, 0, 1/2)": [33, 33, 54, 54, 102, 102, 118, 118, 137, 137, 143, 143, 168, 168, 181, 181, 197, 197, 230, 230, 253, 253, 296, 296, 364, 364, 435, 435, 536, 536, 568, 568, 605, 605, 966, 966, 1004, 1004, 1013, 1013, 1079, 1079], "q = (1/2, 1/2, 0)": [45, 47, 77, 90, 92, 116, 122, 133, 138, 140, 154, 160, 178, 182, 191, 200, 230, 235, 236, 246, 247, 253, 267, 288, 369, 369, 412, 422, 527, 537, 576, 584, 593, 605, 905, 946, 964, 985, 1031, 1033, 1109, 1139], "q = (1, 0, 1/2) ≡ (0, 1, 1/2)": [62, 62, 82, 82, 103, 103, 119, 119, 133, 133, 141, 141, 162, 162, 169, 169, 196, 196, 243, 243, 255, 255, 313, 313, 365, 365, 428, 428, 533, 533, 566, 566, 603, 603, 921, 921, 995, 995, 1013, 1013, 1129, 1129], "q = (1/2, 1/2, 1/2)": [81, 82, 97, 97, 109, 110, 130, 140, 141, 149, 154, 156, 164, 178, 196, 198, 224, 227, 240, 249, 249, 251, 295, 302, 369, 372, 411, 419, 525, 531, 581, 583, 595, 595, 925, 926, 972, 975, 1035, 1038, 1121, 1124]}, "dispersion_cm-1": {"(ζ, 0, 0)": {"ζ = 0": [0, 0, 0, 43, 44, 88, 108, 123, 126, 140, 158, 161, 168, 171, 173, 182, 196, 204, 225, 245, 249, 254, 266, 286, 353, 376, 422, 446, 511, 553, 565, 571, 600, 612, 903, 948, 985, 990, 1015, 1049, 1092, 1113], "ζ = 1/2*": [40, 51, 82, 91, 92, 122, 124, 128, 133, 143, 155, 159, 170, 186, 194, 204, 221, 236, 237, 239, 248, 253, 267, 295, 368, 369, 411, 423, 528, 537, 575, 575, 601, 604, 905, 946, 962, 987, 1032, 1034, 1113, 1134], "ζ = 1": [24, 47, 67, 77, 82, 102, 102, 112, 122, 128, 135, 141, 155, 166, 169, 184, 193, 198, 240, 247, 255, 262, 270, 303, 352, 378, 434, 438, 521, 544, 562, 570, 597, 624, 906, 944, 966, 998, 1010, 1015, 1062, 1211]}, "(0, ζ, 0)": {"ζ = 0": [0, 0, 0, 43, 44, 88, 108, 123, 126, 131, 140, 158, 161, 168, 177, 191, 195, 196, 221, 225, 249, 254, 266, 326, 353, 376, 422, 449, 510, 553, 563, 571, 600, 638, 902, 948, 985, 993, 1010, 1015, 1049, 1204], "ζ = 1/2*": [20, 27, 51, 57, 71, 98, 113, 115, 127, 127, 132, 150, 157, 172, 178, 178, 187, 193, 235, 242, 250, 259, 268, 316, 352, 377, 428, 444, 515, 549, 562, 571, 597, 632, 904, 946, 974, 997, 1010, 1015, 1056, 1208], "ζ = 1": [24, 47, 67, 77, 82, 102, 102, 112, 122, 128, 135, 141, 155, 166, 169, 184, 193, 198, 240, 247, 255, 262, 270, 303, 352, 378, 434, 438, 521, 544, 562, 570, 597, 624, 906, 944, 966, 998, 1010, 1015, 1062, 1211]}, "(0, 0, ζ)": {"ζ = 0": [0, 0, 0, 44, 47, 88, 108, 123, 126, 133, 140, 158, 161, 168, 171, 186, 196, 196, 225, 231, 245, 254, 266, 348, 353, 376, 422, 446, 517, 553, 563, 571, 600, 612, 948, 985, 990, 1003, 1015, 1027, 1049, 1092], "ζ = 1/4*": [18, 27, 41, 66, 67, 86, 120, 124, 129, 137, 140, 152, 162, 168, 172, 187, 196, 197, 227, 230, 247, 261, 264, 332, 356, 373, 426, 443, 523, 548, 564, 570, 601, 609, 953, 979, 996, 1004, 1014, 1019, 1062, 1089], "ζ = 1/2": [33, 33, 54, 54, 102, 102, 118, 118, 137, 137, 143, 143, 168, 168, 181, 181, 197, 197, 230, 230, 253, 253, 296, 296, 364, 364, 435, 435, 536, 536, 568, 568, 605, 605, 966, 966, 1004, 1004, 1013, 1013, 1079, 1079]}}, "density_of_states": {"bin_width_cm-1": 100, "percent_of_modes": [11, 28, 16, 7, 5, 12, 3, 0, 0, 10, 6, 3, 0]}, "mean_frequency_cm-1": 407, "mean_frequency_by_element_cm-1": {"U": 120, "P": 646, "O": 481, "Cl": 160}, "debye_temperature_of_the_mean_frequency_K": 781, "widest_gap_cm-1": 264, "branch_groups": [{"branches": 26, "range_cm-1": [0, 378], "kinetic_energy_percent": {"O": 48, "Cl": 23, "U": 23}}, {"branches": 2, "range_cm-1": [409, 449], "kinetic_energy_percent": {"O": 97}}, {"branches": 2, "range_cm-1": [510, 553], "kinetic_energy_percent": {"O": 66, "P": 33}}, {"branches": 2, "range_cm-1": [562, 584], "kinetic_energy_percent": {"O": 67, "P": 31}}, {"branches": 2, "range_cm-1": [592, 638], "kinetic_energy_percent": {"O": 68, "P": 31}}, {"branches": 8, "range_cm-1": [902, 1211], "kinetic_energy_percent": {"O": 70, "P": 30}}], "zero_point_energy_meV_per_atom": 75.7, "vibrational_free_energy_meV_per_atom": {"50 K": 75, "100 K": 73, "200 K": 62, "298 K": 43, "600 K": -49, "1000 K": -224}, "vibrational_entropy_J_per_K_mol_atoms": {"50 K": 2.1, "100 K": 6.7, "200 K": 15.1, "298 K": 21.7, "600 K": 35.9, "1000 K": 47.7}, "isochoric_heat_capacity_J_per_K_mol_atoms": {"50 K": 4.1, "100 K": 9.4, "200 K": 15.0, "298 K": 18.0, "600 K": 22.3, "1000 K": 23.8}, "isochoric_specific_heat_at_298_K_J_per_g_K": 0.342, "mean_on_site_force_constant_N_per_m": {"U": 285, "P": 971, "O": 320, "Cl": 63}, "rms_displacement_along_one_axis_at_298_K_Å": {"U": 0.073, "P": 0.075, "O": 0.105, "Cl": 0.134}, "rms_displacement_along_one_axis_at_0_K_Å": {"U": 0.028, "P": 0.039, "O": 0.061, "Cl": 0.061}, "rms_displacement_by_axis_at_298_K_Å": {"U": {"a": 0.076, "b": 0.072, "c": 0.069}, "P": {"a": 0.081, "b": 0.067, "c": 0.076}, "O": {"a": 0.106, "b": 0.094, "c": 0.114}, "Cl": {"a": 0.1, "b": 0.1, "c": 0.185}}}, "ground_state": {"method": "r²SCAN+U", "program": "dft", "energy_above_hull_meV_per_atom": 0, "magnetic_order": "ferromagnetic", "kind_of_order_is_decided_in_this_method": false}, "notes_on_the_results": {"notes": ["The zone's boundary is listed only where a wave doubles the cell. The softest mode there has 70% of its kinetic energy on Cl and 20% on U, and moves the atoms mostly along c. Cl moves furthest.", "The forces are those of its calculated ferromagnetic order at 0 K.", "Its d or f orbitals are ordered, and how its modes split depends on which of their states the search found.", "The remaining notes are on the crystal's structure and ground state.", "The magnetic order is undecided, since the lowest states are too close to rank with confidence.", "The gap depends on the order: in r²SCAN+U and on the same k-points, another state, with opposed spins and no net moment, has a gap that is 0.14 eV wider.", "An order of the f orbitals strains the crystal by up to 1.1% and shifts atoms by up to 0.06 Å, which is averaged out in the structure that is given."]}, "run_times": {"this_property": ["r²SCAN+U single point, 101 runs (spin-polarised): from 1.7 min (14 atoms, 128 k-points) to 8.5 min (28 atoms, 64 k-points) on 16 vCPUs, summing to 7.9 h.", "PBEsol+U single point, 4 runs (14 atoms, spin-polarised): from 10 s (24 k-points, light settings) to 38 s (45 k-points) on 4 vCPUs, summing to 1.9 min.", "PBEsol+U search for the lowest filling of the orbitals, 2 runs (14 atoms, 12 k-points, spin-polarised, light settings): 29 s to 3.0 min each on 4 vCPUs.", "PBEsol+U relaxation, 2 runs (14 atoms, spin-polarised): 2.9 min (192 k-points, 2 steps) and 4.9 min (45 k-points, 24 steps) on 16 vCPUs (AMD EPYC).", "PBEsol+U single point with band energies, 2 runs (14 atoms, 192 k-points, spin-polarised): 36 s (bands at 28 k-points) and 57 s (bands at 100 k-points) on 16 vCPUs (AMD EPYC).", "PBEsol+U DFPT permittivity and Born charges with their ground state (14 atoms, 60 k-points, 144-point k-mesh for the field's response in a reduced basis, 240-point k-mesh for the sum of the electric susceptibility, spin-polarised): 3.8 min on 16 vCPUs (AMD EPYC).", "phonopy, phonon spectrum and thermal properties from given force constants (14 atoms): 6 s on 4 vCPUs (AMD EPYC).", "phonopy, phonon density of states from given force constants (14 atoms): 4 s on 4 vCPUs (AMD EPYC).", "phonopy, phonon dispersion from given force constants (14 atoms): 2 s on 4 vCPUs (AMD EPYC).", "Together these used 131 vCPU-hours."]}}